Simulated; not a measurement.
{"formula": "Tl3Cd2NiF9", "space_group": "P-3m1", "property": "relaxed structure and formation energy", "method": {"name": "r²SCAN+U (U = 2.4 eV on Ni)", "program": "our DFT code", "known_error": "On oxides and halides with a U in our tests, it missed measured formation enthalpies by 0.03 eV per atom and volumes by 1% on average. Its competing phases and elements may have used any of our builds. Put on one zero, their energies agreed within 0.13 meV per atom in nine of ten, but about one magnetic run in fifty ended in another state."}, "notes": ["A learned potential took the relaxation's first steps, and DFT finished it. No distortion of lower symmetry was looked for, except any that an order of spins or orbitals brings, so the crystal may be unstable against one.", "The values with spin–orbit coupling rest on a further run, with no atom moved and the spins started along c. All the others leave it out. In our tests on six compounds, our DFT code and VASP differed by 0.01 eV per atom on average in the coupling's effect on the formation energy.", "The hull is built from a list of measured and predicted phases of these elements, in the same method. Most of those were relaxed by a learned potential and then loosely by DFT, which in a few left the potential's cell as it was.", "The energies of the metals with a U, and of O₂, F₂ and Cl₂, each have a shift that is fitted to measured formation enthalpies.", "In our tests on fluorides of Cr and Co, the method favoured the metal's higher valence by about 0.2 eV per metal atom, which bears on the energy above the hull.", "A label such as Tl1 counts that element's sites, in the structure's order.", "The formation energy is relative to hcp Tl, hcp Cd, Ni's fitted energy and F₂'s fitted energy.", "Our list of phases has no other structure of this formula, so none was compared.", "Its gap is called direct or indirect in the zone of the magnetic cell, which is twice as large as the crystal's primitive cell and folds its bands.", "In our tests on five chlorides and bromides, the gap in r²SCAN with a U was up to 1.5 eV too narrow. We have tested no fluoride, whose gap may be several eV too narrow.", "With spin–orbit coupling a gap in r²SCAN+U is usually too narrow, so it needn't be nearer the real one than the gap without.", "r²SCAN+U can choose the wrong magnetic order, or give one to a crystal that really has none."], "caution": "Some of these results are doubtful; see the notes after them.", "values": {"formation_energy_eV_per_atom": -2.243, "energy_above_hull_meV_per_atom": 0, "band_gap_eV": 4.07, "gap_is_direct": false, "least_direct_gap_eV": 4.1, "density_g_per_cm3": 7.47, "volume_Å3_per_atom": 15.82, "magnetic_order": "antiferromagnetic", "kind_of_order_is_decided_in_this_method": true, "net_moment_μB_per_formula_unit": 0.0, "formation_energy_with_spin_orbit_eV_per_atom": -2.202, "band_gap_with_spin_orbit_eV": 3.92, "dimensions_of_bonding": 3, "is_polar": false, "nearest_neighbours_Å": {"Ni–F": 2.01, "Cd–F": 2.21, "Tl–F": 3.03}, "neighbours": {"Tl1": "12 F (6 at 3.03 and 6 at 3.05 Å) [TlF₁₂ cuboctahedron]", "Tl2": "12 F (6 at 3.03 and 6 at 3.04 Å) [TlF₁₂ cuboctahedron]", "Cd": "6 F (3 at 2.21 and 3 at 2.22 Å) [CdF₆ octahedron]", "Ni": "6 F at 2.01 Å [NiF₆ octahedron]", "F1": "2 Cd at 2.21 Å (180° apart) and 4 Tl at 3.03 Å", "F2": "1 Ni at 2.01 Å, 1 Cd at 2.22 Å (Ni–F–Cd 179°) and 4 Tl (1 at 3.03, 2 at 3.04 and 1 at 3.05 Å)"}, "shortest_distances_of_other_pairs_Å": {"Tl–Cd": 3.63, "Tl–Ni": 3.72}, "lowest_mixture_of_other_formulas": [{"formula": "Tl2NiF4", "space_group": "I4/mmm", "share_of_atoms": 0.467, "formation_energy_eV_per_atom": -2.107, "structure_is_from": "the Materials Project"}, {"formula": "TlCdF3", "space_group": "Pbam", "share_of_atoms": 0.333, "formation_energy_eV_per_atom": -2.272, "structure_is_from": "the Materials Project"}, {"formula": "CdF2", "space_group": "Fm-3m", "share_of_atoms": 0.2, "formation_energy_eV_per_atom": -2.509, "structure_is_from": "the Materials Project"}], "energy_above_that_mixture_meV_per_atom": 0}, "structure": {"cell": {"a": 6.066, "c": 7.445}, "sites": [["Tl", "1a", 0, 0, 0], ["Tl", "2d", "1/3", "2/3", 0.3324], ["Cd", "2d", "1/3", "2/3", 0.8195], ["Ni", "1b", 0, 0, 0.5], ["F", "3e", 0.5, 0, 0], ["F", "6i", 0.1572, 0.8428, 0.6549]], "relaxed_in": "r²SCAN+U (U = 2.4 eV on Ni)", "before_relaxation": {"source": "a calculated one from the Alexandria database", "space_group": "P-3m1", "cell": {"a": 6.168, "c": 7.578}, "sites": [["Tl", "1a", 0, 0, 0], ["Tl", "2d", "1/3", "2/3", 0.3319], ["Cd", "2d", "1/3", "2/3", 0.8194], ["Ni", "1b", 0, 0, 0.5], ["F", "3e", 0.5, 0, 0], ["F", "6i", 0.1572, 0.8428, 0.654]]}}, "notes_on_the_results": {"notes": ["Through its 12 F, Tl1 shares faces with 6 Tl, 6 Cd and 2 Ni, and corners with 12 Tl. Through its 12 F, Tl2 shares faces with 6 Tl, 5 Cd and 3 Ni, and corners with 12 Tl. Through its 6 F, Cd shares faces with 8 Tl, and corners with 3 Cd (Cd–F–Cd 180°) and 3 Ni. Through its 6 F, Ni shares faces with 8 Tl, and corners with 6 Cd.", "Occupations of the d shells' natural orbitals, out of 1 for each spin, with U = 2.4 eV on Ni: Ni, majority 1.00 × 3, 0.99 × 2 and minority 1.00 × 3, 0.10 × 2.", "Its band edges weren't searched for again with spin–orbit coupling, so its gap with that may be too wide."]}, "run_times": {"relaxation_and_ground_state": ["The learned potential PET-OMat, first guess at the structure, which DFT may not use (15 atoms): 11 s on 4 vCPUs (AMD EPYC).", "Our DFT code, r²SCAN+U single point, 5 runs: from 7 s (15 atoms, 36 k-points, light settings) to 25 s (30 atoms, 24 k-points, spin-polarised, light settings) on 4 vCPUs (Intel Xeon), summing to 64 s.", "Our DFT code, r²SCAN+U single point, 2 runs (30 atoms, spin-polarised, light settings): 7 s (18 k-points) and 8 s (24 k-points) on 16 vCPUs (AMD EPYC).", "Our DFT code, r²SCAN+U relaxation, 3 runs (spin-polarised): from 8 s (15 atoms, 144 k-points, 2 steps) to 51 s (30 atoms, 72 k-points, 2 steps) on 16 vCPUs, summing to 75 s.", "Our DFT code, r²SCAN+U single point with band energies, 4 runs (30 atoms, spin-polarised): from 17 s (72 k-points, bands at 15 k-points) to 1.9 min (72 k-points, bands at 74 k-points) on 16 vCPUs, summing to 4.3 min.", "Our DFT code, r²SCAN+U+SOC single point with band energies (30 atoms, 16 k-points, bands at 8 k-points): 37 s on 16 vCPUs (AMD EPYC).", "Together these used 1.8 vCPU-hours."]}}